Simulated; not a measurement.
{"formula": "La2N2Se", "space_group": "C2/c", "property": "lattice thermal conductivity", "of": {"temperature_K": 300}, "method": {"name": "the phonons' Boltzmann equation with three-phonon, four-phonon and isotope scattering, and wave-like tunnelling between branches, on forces from r²SCAN", "program": "The DFT code, phono3py 4.13 and FourPhonon 1.3, with our own scripts for the force constants", "known_error": "In our test of r²SCAN near 300 K on 44 crystals that are bonded in three dimensions, it lay typically 13% above single crystals' measured values and 50% above polycrystals', and one in ten was off by a factor of 2."}, "notes": ["The crystal is taken as perfectly ordered, and any mixing of its elements on one kind of site, as in a solid solution, would usually lower the conductivity, and greatly if their masses differ widely.", "The conductivity is a mean over directions, for the perfect lattice as it is at 0 K, whether or not that survives to this temperature.", "The force constants were fitted to the forces in 142 randomly displaced supercells, with Born charges found by perturbation theory with r²SCAN.", "The strongest bonds set the cubic forces' share, which says little of a loosely held atom.", "The carriers' medians are weighted by the heat that each mode carries, and that of the free path needn't be the product of the other two. These medians follow whichever modes still carry the heat, so more scattering can raise them.", "Branches are counted from the lowest at each wavevector.", "The phonons' mesh has 1,170 wavevectors, and a listed mode's share of the heat is that of all its equivalent wavevectors together. The modes nearest Γ also stand for the longer waves that the mesh misses, so their shares, and those of the lowest frequencies, depend on the mesh.", "Tunnelling between branches is in the conductivity, and is left out of the shares of the heat and of the medians.", "Wavevectors q are in the reciprocal axes of the conventional cell."], "structure": {"cell": {"a": 14.236, "b": 4.257, "c": 6.76, "beta": 100.94}, "sites": [["La", "8f", 0.1474, 0.2162, 0.148], ["N", "8f", 0.2226, 0.3677, 0.5305], ["Se", "4e", 0, 0.7237, 0.25]], "relaxed_in": "r²SCAN", "starting_structure": "a calculated one from the Alexandria database"}, "values": {"conductivity_W_per_m_K": 3.2, "conductivity_by_axis_W_per_m_K": {"a": 3.2, "b": 3.1, "c": 3.1}, "principal_conductivities_W_per_m_K": [2.8, 3.1, 3.6], "isotopically_pure_conductivity_W_per_m_K": 3.2, "conductivity_in_100_nm_grains_W_per_m_K": 2.4, "conductivity_by_axis_within_one_100_nm_grain_W_per_m_K": {"a": 2.2, "b": 2.5, "c": 2.3}, "frequency_below_which_heat_is_carried_in_100_nm_grains_cm-1": {"50%": 69, "90%": 240}, "percent_of_heat_by_the_lowest_three_branches_in_100_nm_grains": 55, "lattice_thermal_diffusivity_mm2_per_s": 1.8, "isochoric_heat_capacity_MJ_per_m3_K": 1.76, "heat_carriers": {"median_free_path_nm": 22, "median_speed_km_per_s": 2.4, "median_lifetime_ps": 8.2, "percent_of_heat_capacity_that_carries_half_the_heat": 1.4}, "frequency_below_which_heat_is_carried_cm-1": {"50%": 56, "90%": 171}, "percent_of_heat_by_frequency_cm-1": {"0 to 50": 44, "50 to 100": 29, "100 to 150": 15, "150 to 200": 3, "200 to 250": 2, "250 to 300": 1, "300 to 350": 2, "over 350": 4}, "percent_of_heat_by_branch": {"1": 24, "2": 19, "3": 21, "4": 2, "5": 5, "6": 3, "7 to 30": 25}, "modes_that_carry_the_most_heat": [{"branch": 3, "at": "q = (1/5, 0, 0)", "equivalent_wavevectors": 2, "frequency_cm-1": 24, "speed_km_per_s": 5.0, "lifetime_ps": 80, "percent_of_heat": 3.5}, {"branch": 3, "at": "q = (0, 0, 1/9)", "equivalent_wavevectors": 2, "frequency_cm-1": 28, "speed_km_per_s": 5.2, "lifetime_ps": 32, "percent_of_heat": 1.9}, {"branch": 1, "at": "q = (1/5, 1/13, 0)", "equivalent_wavevectors": 4, "frequency_cm-1": 19, "speed_km_per_s": 2.6, "lifetime_ps": 51, "percent_of_heat": 1.3}, {"branch": 3, "at": "q = (0, 1/13, 1/9)", "equivalent_wavevectors": 4, "frequency_cm-1": 38, "speed_km_per_s": 4.5, "lifetime_ps": 17, "percent_of_heat": 1.3}, {"branch": 1, "at": "q = (0, 1/13, 0)", "equivalent_wavevectors": 2, "frequency_cm-1": 15, "speed_km_per_s": 2.5, "lifetime_ps": 72, "percent_of_heat": 1.2}, {"branch": 3, "at": "q = (1/5, 0, −1/9)", "equivalent_wavevectors": 2, "frequency_cm-1": 30, "speed_km_per_s": 4.5, "lifetime_ps": 28, "percent_of_heat": 1.1}, {"branch": 3, "at": "q = (0, 1/13, 0)", "equivalent_wavevectors": 2, "frequency_cm-1": 27, "speed_km_per_s": 4.4, "lifetime_ps": 23, "percent_of_heat": 1.1}, {"branch": 3, "at": "q = (1/5, 1/13, 0)", "equivalent_wavevectors": 4, "frequency_cm-1": 37, "speed_km_per_s": 4.6, "lifetime_ps": 13, "percent_of_heat": 1.1}], "heat_capacity_weighted_anharmonic_linewidth_percent_of_frequency": 2.0, "cubic_forces_at_classical_thermal_displacements_percent_of_harmonic": 16, "four_phonon_percent_of_heat_carrying_phonons_scattering": 9, "tunnelling_percent_of_conductivity": 5}, "ground_state": {"method": "r²SCAN", "program": "dft", "energy_above_hull_meV_per_atom": 0, "magnetic_order": "none"}, "notes_on_the_results": {"notes": ["The direction of the lowest principal value lies 39° from c.", "The conductivity would be 11% higher without four-phonon scattering, and 2% lower in the relaxation-time approximation.", "Our own correction for the longest sound waves, which phono3py's mesh samples poorly, gives 9% of the conductivity.", "The grains' walls are taken to scatter every phonon. The conductivity in grains includes 0.16 W/(m K) of tunnelling, which was calculated again with the walls' scattering added to the modes' widths. The values by axis within one grain include tunnelling.", "Tunnelling isn't calculated again for the mean values without four-phonon scattering and with one isotope of each element, but is held at 0.16 W/(m K).", "By the fitted force constants, the lowest optical mode at Γ is 81 cm⁻¹, with 94% of its kinetic energy on La; and the lowest mode of the waves that double the cell, at the zone-boundary point q = (1, 0, 0), is 55 cm⁻¹, moving the atoms mostly along b, with 93% of its kinetic energy on La. A mode can be low because its atoms are heavy, so these shares needn't show which atom is held most loosely.", "A separate calculation of its harmonic spectrum, by frozen waves, found no imaginary mode at its own wavevectors.", "The remaining notes are on the crystal's structure and ground state.", "At its size, the gap in r²SCAN is typically 20 to 40% too narrow, by our tests, and can be under half the real one."]}, "run_times": {"this_property": ["Drawing of randomly displaced supercells: 1 s on 4 vCPUs (AMD EPYC).", "r²SCAN single point, 96 runs: from 10 s (50 atoms, 6 k-points) to 42 s (50 atoms, 3×3×3 k-mesh) on 16 vCPUs, summing to 25 min.", "r²SCAN single point, 50 runs: from 17 s (30 atoms, 2×2×2 k-mesh) to 39 s (40 atoms, 2×2×2 k-mesh) on 4 vCPUs (AMD EPYC), summing to 24 min.", "r²SCAN DFPT permittivity and Born charges with their ground state (10 atoms, 135 k-points, further k-points of its own for the field's response): 48 s on 16 vCPUs (AMD EPYC).", "phono3py and FourPhonon, phonon Boltzmann transport with three-phonon scattering and randomly sampled four-phonon processes, after a fit of force constants to given forces (10 atoms, 1,170 three-phonon q-points): 7.4 min on 16 vCPUs (AMD EPYC).", "Together these used 11 vCPU-hours."]}}